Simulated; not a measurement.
{"formula": "FeGaF6", "space_group": "R-3", "property": "orbital make-up of the electronic states", "method": {"name": "r²SCAN+U (U = 2.5 eV on Fe), with Löwdin's projections of the states", "program": "our DFT code", "known_error": "In our tests on eleven compounds of Cr to Ni, VASP's U, which acts on other orbitals than our DFT code's, gave the d states 1 to 9 points more of the valence edge, in one made the lowest empty state another band's, and moved the d states' centre up by up to 0.4 eV and the anion's p down by up to 0.6 in the five where those were compared, while another choice of orbitals often changes a share by 10 to 60% of itself."}, "notes": ["Our DFT code projects the states on free atoms' orbitals, made orthogonal by Löwdin's method, and our own script averages over energy, so counts and shares are approximate.", "A shell's centre is the mean energy of the middle 80% of its filled states, over all its element's atoms, and its marks are the means around their 10% and 90% points. Its count includes its share of the bonds, so a formally empty shell has one too.", "What a shell has below the lowest energy that is counted, as in the 2s bands of N, O and F, is left out, so its count can be short.", "Energies are from the valence-band top, and states are counted down to −12 eV, or −17 for Ga 4s. A shell may have gaps between its marks, so its centre is a mean and needn't be a level. Weight in a distant band can pull a mark far out, and the centre too.", "The U lowers the filled states of the shell that it acts on and raises the empty ones, so these figures depend on its size.", "The shares of the highest filled and the lowest empty state are means over any states that are degenerate with them. Those within 0.3 eV can differ, since a flatter band nearby can outweigh that state.", "The rest of the states lies in shells that aren't named, such as most elements' outer s, or in no orbital, as between the atoms. Most metals' empty p shells aren't projected on, so their neighbours' counts and shares take in part of that weight.", "The remaining notes are on the crystal's structure and ground state.", "In our tests on five chlorides and bromides, the gap in r²SCAN with a U was up to 1.5 eV too narrow. We have tested no fluoride, whose gap may be several eV too narrow.", "r²SCAN+U can choose the wrong magnetic order, or give one to a crystal that really has none."], "values": {"filled_shells": {"Fe 3d": {"electrons_per_atom": 5.5, "centre_eV": -4.98, "lower_mark_eV": -6.6, "upper_mark_eV": -1.2}, "Ga 4s": {"electrons_per_atom": 0.4, "centre_eV": -5.79, "lower_mark_eV": -6.8, "upper_mark_eV": -3.4}, "Ga 4p": {"electrons_per_atom": 0.5, "centre_eV": -3.47, "lower_mark_eV": -5.2, "upper_mark_eV": -1.8}, "F 2p": {"electrons_per_atom": 5.7, "centre_eV": -2.04, "lower_mark_eV": -4.7, "upper_mark_eV": -0.8}}, "shares_within_0.3_eV_of_the_valence_band_top_percent": {"F 2p": 76, "Fe 3d": 21, "the rest": 2}, "shares_within_0.3_eV_of_the_conduction_band_bottom_percent": {"Fe 3d": 92, "F 2p": 7}, "shares_of_the_highest_filled_state_percent": {"F 2p": 74, "Fe 3d": 23, "the rest": 3}, "shares_of_the_lowest_empty_state_percent": {"Fe 3d": 92, "F 2p": 6, "Ga 4s": 1, "the rest": 1}}, "structure": {"cell": {"a": 5.016, "c": 13.287}, "sites": [["Fe", "3a", 0, 0, 0], ["Ga", "3b", 0, 0, 0.5], ["F", "18f", 0.005, 0.3865, 0.2489]], "relaxed_in": "r²SCAN+U (U = 2.5 eV on Fe)", "starting_structure": "a calculated one from the Alexandria database"}, "ground_state": {"method": "r²SCAN+U", "program": "our DFT code", "energy_above_hull_meV_per_atom": 7, "magnetic_order": "antiferromagnetic"}, "run_times": {"this_property": ["Our DFT code, r²SCAN+U single point with density of states (16 atoms, 100 k-points, 968-point k-mesh for the density of states, spin-polarised): 75 s on 16 vCPUs (AMD EPYC)."]}}